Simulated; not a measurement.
{"formula": "Y2Pt5Cu5", "space_group": "Pmmm", "property": "relaxed structure and formation energy", "method": {"name": "r²SCAN", "program": "our DFT code", "known_error": "On alloys and other crystals with few anions or none in our tests, it missed measured formation enthalpies by 0.05 eV per atom and volumes by 1.5% on average. Its competing phases and elements may have used any of our builds. Put on one zero, their energies agreed within 0.13 meV per atom in nine of ten, but about one magnetic run in fifty ended in another state."}, "notes": ["A learned potential took the relaxation's first steps, and DFT finished it. No distortion of lower symmetry was looked for, except any that an order of spins or orbitals brings, so the crystal may be unstable against one.", "The values with spin–orbit coupling rest on a further run, with no atom moved. All the others leave it out. In our tests on six compounds, our DFT code and VASP differed by 0.01 eV per atom on average in the coupling's effect on the formation energy.", "The hull is built from a list of measured and predicted phases of these elements, in the same method. Most of those were relaxed by a learned potential and then loosely by DFT, which in a few left the potential's cell as it was.", "In our tests the cohesive energies of 22 transition metals missed by 0.4 eV per atom on average, and a compound carries its elements' errors in proportion.", "The states at the Fermi level are averaged over about 0.1 eV.", "A label such as Y1 counts that element's sites, in the structure's order.", "The formation energy is relative to hcp Y (ferromagnetic in r²SCAN, unlike the real metal; the moments lower that metal by about 40 meV per Y atom), fcc Pt and fcc Cu."], "structure": {"cell": {"a": 4.314, "b": 5.037, "c": 8.973}, "sites": [["Y", "1a", 0, 0, 0], ["Y", "1g", 0, 0.5, 0.5], ["Pt", "1d", 0.5, 0, 0.5], ["Pt", "2q", 0, 0, 0.3233], ["Pt", "2r", 0, 0.5, 0.1651], ["Cu", "1f", 0.5, 0.5, 0], ["Cu", "4v", 0.5, 0.2498, 0.2426]], "relaxed_in": "r²SCAN", "before_relaxation": {"source": "a calculated one from the Alexandria database", "space_group": "Pmmm", "cell": {"a": 4.373, "b": 5.074, "c": 9.05}, "sites": [["Y", "1a", 0, 0, 0], ["Y", "1g", 0, 0.5, 0.5], ["Pt", "1d", 0.5, 0, 0.5], ["Pt", "2q", 0, 0, 0.3246], ["Pt", "2r", 0, 0.5, 0.1649], ["Cu", "1f", 0.5, 0.5, 0], ["Cu", "4v", 0.5, 0.2502, 0.2434]]}}, "values": {"formation_energy_eV_per_atom": -0.641, "energy_above_hull_meV_per_atom": 23, "cohesive_energy_eV_per_atom": 5.32, "band_gap_eV": 0.0, "states_at_fermi_level_per_eV_per_atom": 0.32, "unenhanced_sommerfeld_coefficient_mJ_per_K2_per_mol_of_atoms": 0.75, "density_g_per_cm3": 12.53, "volume_Å3_per_atom": 16.25, "magnetic_order": "none", "formation_energy_with_spin_orbit_eV_per_atom": -0.619, "band_gap_with_spin_orbit_eV": 0.0, "states_at_fermi_level_with_spin_orbit_per_eV_per_atom": 0.34, "dimensions_of_bonding": 3, "is_polar": false, "nearest_neighbours_Å": {"Cu–Cu": 2.52, "Pt–Cu": 2.59, "Y–Pt": 2.9}, "neighbours": {"Y1": "6 Pt (2 at 2.90 and 4 at 2.92 Å) and 12 Cu (8 at 3.31 and 4 at 3.32 Å)", "Y2": "10 Pt (4 at 2.98, 2 at 3.00 and 4 at 3.32 Å) and 8 Cu at 3.40 Å", "Pt1": "4 Cu at 2.63 Å, 4 Pt at 2.68 Å and 4 Y at 3.32 Å [distorted icosahedron]", "Pt2": "4 Cu at 2.60 Å, 5 Pt (2 at 2.68, 2 at 2.89 and 1 at 3.17 Å) and 3 Y (1 at 2.90 and 2 at 2.98 Å)", "Pt3": "6 Cu (4 at 2.59 and 2 at 2.62 Å), 3 Pt (2 at 2.89 and 1 at 2.96 Å) and 3 Y (2 at 2.92 and 1 at 3.00 Å)", "Cu1": "4 Cu at 2.52 Å, 4 Pt at 2.62 Å and 4 Y at 3.32 Å [distorted icosahedron]", "Cu2": "3 Cu at 2.52 Å, 5 Pt (2 at 2.59, 2 at 2.60 and 1 at 2.63 Å) and 4 Y (2 at 3.31 and 2 at 3.40 Å) [icosahedron]"}, "lowest_mixture_of_other_formulas": [{"formula": "PtCu7", "space_group": "Fm-3m", "share_of_atoms": 0.476, "formation_energy_eV_per_atom": -0.088, "structure_is_from": "Alexandria"}, {"formula": "YPt2", "space_group": "Cmcm", "share_of_atoms": 0.429, "formation_energy_eV_per_atom": -1.216, "structure_is_from": "our own calculations"}, {"formula": "YPt3", "space_group": "Pm-3m", "share_of_atoms": 0.095, "formation_energy_eV_per_atom": -1.057, "structure_is_from": "the Materials Project"}], "energy_above_that_mixture_meV_per_atom": 23}, "notes_on_the_results": {"notes": ["The YPt₂ in the mixture lies 45 meV per atom below a measured form, which is in space group Fd-3m (COD 2310882).", "Another structure of this formula, one built by analogy with a form of Y₂Ni₅Cu₅, in space group Pmmm too but with its atoms arranged differently, lies 13 meV per atom above the crystal.", "No lower state came from starting with parallel spins."]}, "run_times": {"relaxation_and_ground_state": ["The learned potential PET-MAD, first guess at the structure, which DFT may not use (12 atoms): 14 s on 4 vCPUs (AMD EPYC).", "Our DFT code, r²SCAN single point, 5 runs (12 atoms): from 17 s (180 k-points, light settings) to 34 s (448 k-points) on 4 vCPUs (AMD EPYC), summing to 2.0 min.", "Our DFT code, r²SCAN relaxation (12 atoms, 180 k-points, 5 steps): 13 s on 16 vCPUs (AMD EPYC).", "Our DFT code, r²SCAN single point with band energies (12 atoms, 252 k-points, bands at 226 k-points): 17 s on 16 vCPUs (AMD EPYC).", "Our DFT code, r²SCAN single point with density of states (12 atoms, 108 k-points, 864-point k-mesh for the density of states): 14 s on 16 vCPUs (AMD EPYC).", "Our DFT code, r²SCAN+SOC single point with density of states (12 atoms, 108 k-points, 864-point k-mesh for the density of states): 43 s on 16 vCPUs (AMD EPYC).", "Together these used 32 vCPU-minutes."]}}